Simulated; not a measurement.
{"material": "amorphous SiO₂/largely crystalline HfO₂ with an oxide layer of 75% Ca and 25% In", "family": "dipole layers between amorphous silica and largely crystalline hafnia", "design": {"dopant": "In", "codopant": "Ca", "share": 75}, "added_cations_1e14_per_cm2": {"Ca": 5.44, "In": 1.81}, "method": "Learned potentials made this structure. NEP89 quenched the two films, and PET-MAD relaxed them, and then, with every mass set to 25 u, melted the middle of the stack at 5000 K, held it at 3200 K for 4.5 ps, cooled it to 1400 K in 9 ps and then to 100 K, and relaxed it. r²SCAN at 500 eV (PAW, Γ point, dipole correction) then relaxed it for up to 12 steps, towards 0.12 eV/Å. Atoms tagged 0 stayed where the potentials put them, and those tagged 2 moved as one body. The undoped stacks' and crystalline oxides' values were calculated beforehand in the DFT code, with the same PAW files. A threshold shift is the vacuum step of a blank, which is the same stack with a layer of HfO₂, less this stack's.", "check_against_measurements": "This method missed its check: for six elements, differences between mean shifts were 0.32 V off, where 0.25 was allowed and predicting no change gives 0.44. That supports a large change's direction, and not its size. The other quantities are unchecked. No measured shift was compared for Ca. No measured shift was compared for In.", "limits": "There is no silicon channel, gate metal or fixed charge, and the layer was put at the interface by hand. The potentials have no explicit long-range electrostatics. PET-MAD's energies favour large dipoles more than r²SCAN's do, so it probably exaggerates differences between layers. The slab's free faces can set its gap. The melt's height is fixed by an assumed volume for each oxide, which the added thickness mostly repeats.", "note": "This is one small glass. Its step scatters from glass to glass by 0.6 to 1.2 V, depending on the layer, so only the mean of many is a prediction. A state's shares are as the DFT code divides it among the atoms, and another division would give other shares.", "zero_of_the_shifts": "The blank only adds HfO₂ to HfO₂, which should shift nothing, yet its vacuum step lies 0.26 ± 0.05 V from that of the stack with no layer, for an unknown cause. So the zero of these shifts is unsure by about that much, and those from the blank were mostly more negative than the measured ones.", "threshold_shift_of_all_cells_V": {"mean": -0.703, "standard_error": 0.071, "cells": 127, "mean_from_the_stack_with_no_layer": -0.442}, "r2SCAN": {"vacuum_step_hafnia_less_silica_eV": 0.067, "slab_gap_eV": 3.48, "highest_filled_state_shares": {"O": 0.94, "Si": 0.0, "Hf": 0.04, "In": 0.01, "Ca": 0.01}, "lowest_empty_state_shares": {"O": 0.56, "Si": 0.06, "Hf": 0.02, "In": 0.3, "Ca": 0.05}, "threshold_shift_V": -1.652, "largest_force_left_eV_per_angstrom": 0.12, "dopants": {"Ca": {"effective_coordination_number": 5.47, "oxygen_bond_angstrom": 2.366, "share_of_its_oxygens_on_Si": 0.32, "share_of_its_oxygens_on_Hf": 0.75}, "In": {"effective_coordination_number": 4.72, "oxygen_bond_angstrom": 2.12, "share_of_its_oxygens_on_Si": 0.33, "share_of_its_oxygens_on_Hf": 0.56}}, "Si_O_Si_bridges": 44, "oxygens_on_one_Si": 8, "O_O_bonds": 0}, "structure_from_the_learned_potentials": {"cell_angstrom": [10.5, 10.5, 29.0], "elements": "O O Si O O O O Si O O O Si O O O Si O Si Si O O O O O O O Si O Si Si O O O Si O O Si O Si O Si O O O O Si O O Si O Si O O O O Si O O Si O O Si Si O O Si Si O Si Si O O O Hf O Hf O Hf Hf Hf Hf Hf O O O O O Hf O O O O O O O Hf O Hf O Hf O Hf O O Hf O Hf O Hf O O O Hf O O O O Hf O O O O O Hf O Hf Hf O O O Hf O Hf O O O O Hf O Hf O O O O In O Ca In O O Ca O Ca O Ca Ca O O Ca O O", "tags": "01110110011110011111010011011001010100000110011000001100011110110000110111122212122222121112121122212221112212111122212212121121121111112222212111111111111111111", "positions_angstrom": [[8.967, 6.445, 8.537], [7.385, 0.533, 13.101], [2.792, 2.209, 11.779], [5.054, 6.935, 9.98], [9.405, 0.626, 8.423], [0.781, 9.336, 15.188], [9.252, 4.888, 10.666], [9.169, 3.607, 6.668], [5.308, 5.463, 5.71], [4.299, 3.033, 15.429], [9.698, 0.833, 13.916], [9.844, 8.641, 14.766], [5.713, 7.304, 12.511], [7.286, 8.563, 8.301], [1.901, 3.538, 7.95], [1.838, 10.029, 11.315], [8.993, 0.142, 11.182], [2.094, 4.262, 9.37], [9.771, 10.323, 9.794], [3.012, 9.643, 10.232], [4.008, 9.13, 7.79], [3.636, 4.775, 9.571], [6.119, 5.39, 8.142], [0.86, 5.498, 9.211], [5.628, 9.458, 10.992], [9.314, 8.91, 13.195], [3.455, 10.267, 8.786], [8.272, 2.886, 12.204], [5.972, 7.843, 10.986], [6.698, 5.622, 6.59], [3.082, 10.198, 5.628], [0.788, 0.012, 10.184], [2.336, 0.606, 7.962], [8.899, 10.462, 12.804], [7.866, 4.524, 6.243], [1.797, 0.972, 12.204], [9.377, 0.523, 6.796], [7.292, 7.122, 6.235], [1.704, 3.716, 6.348], [3.676, 7.601, 5.494], [1.979, 0.696, 6.367], [1.71, 8.831, 12.373], [7.113, 5.162, 12.242], [3.804, 6.419, 7.674], [4.608, 0.813, 9.308], [4.521, 3.44, 13.887], [6.519, 1.507, 10.903], [8.884, 2.026, 6.344], [8.414, 7.812, 9.212], [9.402, 3.874, 8.254], [4.685, 5.792, 8.865], [0.396, 0.261, 6.219], [2.065, 3.145, 10.607], [3.105, 3.139, 13.07], [2.661, 4.949, 5.785], [9.754, 5.168, 9.158], [0.123, 4.007, 5.986], [9.59, 4.951, 13.232], [6.975, 1.949, 12.391], [4.828, 5.037, 13.662], [7.553, 7.61, 10.594], [7.172, 8.71, 6.667], [8.586, 4.479, 12.103], [4.129, 1.308, 11.634], [8.358, 9.813, 6.298], [4.127, 9.036, 6.173], [3.829, 6.07, 6.092], [2.122, 2.226, 5.791], [6.19, 5.947, 13.32], [5.25, 0.533, 10.738], [5.762, 9.239, 6.001], [9.68, 8.732, 9.48], [6.741, 0.245, 15.752], [7.136, 3.436, 17.966], [5.432, 2.19, 17.716], [3.839, 9.706, 21.971], [0.338, 5.825, 23.451], [2.086, 1.87, 23.074], [3.669, 8.655, 18.16], [7.335, 4.462, 21.981], [5.797, 6.286, 19.306], [2.088, 7.122, 23.079], [9.078, 5.872, 21.499], [7.34, 8.27, 23.506], [9.075, 0.622, 21.488], [0.337, 8.268, 23.501], [3.248, 7.874, 16.271], [0.337, 4.459, 21.976], [7.246, 10.039, 19.812], [2.199, 10.185, 17.834], [7.355, 2.05, 19.37], [5.59, 8.592, 21.69], [5.598, 4.805, 17.771], [2.086, 5.871, 21.495], [9.958, 6.835, 17.616], [1.348, 6.494, 16.328], [7.335, 3.017, 23.503], [7.337, 9.708, 21.971], [9.084, 3.346, 21.687], [9.106, 5.888, 19.182], [9.086, 8.592, 21.687], [0.336, 9.707, 21.972], [7.332, 0.575, 23.445], [0.47, 5.015, 19.718], [8.544, 0.984, 15.765], [0.252, 10.05, 19.835], [9.083, 1.872, 23.073], [5.586, 3.346, 21.689], [2.011, 0.92, 19.331], [5.589, 5.874, 21.497], [5.085, 10.131, 17.719], [3.821, 9.958, 19.897], [0.372, 3.286, 17.495], [2.214, 2.471, 17.714], [3.839, 0.572, 23.444], [2.089, 3.343, 21.684], [0.338, 3.015, 23.496], [9.017, 0.846, 19.489], [5.584, 0.623, 21.485], [3.838, 8.267, 23.501], [7.301, 4.74, 19.766], [2.088, 8.592, 21.687], [7.572, 7.218, 19.147], [5.589, 7.121, 23.084], [3.414, 0.121, 14.72], [3.885, 3.47, 18.158], [5.585, 1.868, 23.074], [0.574, 4.701, 16.068], [3.802, 1.992, 19.613], [0.329, 0.575, 23.444], [5.502, 0.758, 19.367], [10.42, 1.926, 16.225], [2.304, 6.019, 19.42], [9.017, 4.304, 17.878], [2.729, 5.216, 17.515], [0.147, 2.072, 19.21], [7.334, 5.825, 23.461], [9.086, 7.123, 23.083], [3.834, 3.015, 23.503], [3.837, 4.459, 21.978], [2.084, 0.62, 21.491], [2.178, 6.624, 14.412], [3.837, 5.825, 23.453], [3.828, 4.63, 19.826], [4.879, 0.926, 15.932], [8.794, 9.194, 15.804], [0.595, 6.596, 12.875], [2.698, 8.706, 14.424], [5.413, 7.482, 17.683], [7.779, 2.84, 16.144], [4.738, 6.124, 16.013], [3.936, 7.233, 19.679], [8.87, 5.195, 15.42], [8.879, 0.24, 17.646], [0.158, 9.138, 17.708], [7.153, 8.959, 17.474], [6.806, 6.195, 14.771], [1.77, 7.544, 18.256], [1.368, 1.132, 14.696], [5.806, 2.631, 13.279], [10.145, 7.06, 14.9]]}, "structure_after_r2SCAN": {"cell_angstrom": [10.5, 10.5, 29.0], "elements": "O O Si O O O O Si O O O Si O O O Si O Si Si O O O O O O O Si O Si Si O O O Si O O Si O Si O Si O O O O Si O O Si O Si O O O O Si O O Si O O Si Si O O Si Si O Si Si O O O Hf O Hf O Hf Hf Hf Hf Hf O O O O O Hf O O O O O O O Hf O Hf O Hf O Hf O O Hf O Hf O Hf O O O Hf O O O O Hf O O O O O Hf O Hf Hf O O O Hf O Hf O O O O Hf O Hf O O O O In O Ca In O O Ca O Ca O Ca Ca O O Ca O O", "tags": "01110110011110011111010011011001010100000110011000001100011110110000110111122212122222121112121122212221112212111122212212121121121111112222212111111111111111111", "positions_angstrom": [[8.967, 6.445, 8.537], [7.337, 0.731, 13.038], [2.798, 2.266, 11.749], [5.05, 6.98, 9.941], [9.405, 0.626, 8.423], [0.808, 9.736, 15.108], [9.236, 4.93, 10.652], [9.169, 3.607, 6.668], [5.308, 5.463, 5.71], [4.206, 3.36, 15.364], [9.673, 1.2, 13.808], [9.88, 9.014, 14.692], [5.659, 7.476, 12.46], [7.286, 8.563, 8.301], [1.901, 3.538, 7.95], [1.836, 10.085, 11.301], [8.961, 0.368, 11.115], [2.085, 4.281, 9.362], [9.754, 10.366, 9.809], [2.998, 9.651, 10.222], [4.008, 9.13, 7.79], [3.633, 4.784, 9.57], [6.119, 5.39, 8.142], [0.86, 5.498, 9.211], [5.686, 9.555, 10.924], [9.342, 9.242, 13.132], [3.455, 10.267, 8.786], [8.218, 3.083, 12.239], [5.963, 7.928, 10.931], [6.698, 5.622, 6.59], [3.082, 10.198, 5.628], [0.777, 0.024, 10.175], [2.336, 0.606, 7.962], [8.881, 10.761, 12.748], [7.866, 4.524, 6.243], [1.794, 1.04, 12.163], [9.377, 0.523, 6.796], [7.292, 7.122, 6.235], [1.704, 3.716, 6.348], [3.676, 7.601, 5.494], [1.979, 0.696, 6.367], [1.756, 8.918, 12.389], [7.13, 5.369, 12.246], [3.804, 6.419, 7.674], [4.608, 0.813, 9.308], [4.463, 3.676, 13.816], [6.474, 1.702, 10.865], [8.884, 2.026, 6.344], [8.414, 7.812, 9.212], [9.402, 3.874, 8.254], [4.685, 5.792, 8.865], [0.396, 0.261, 6.219], [2.04, 3.16, 10.572], [3.072, 3.284, 12.982], [2.661, 4.949, 5.785], [9.754, 5.168, 9.158], [0.123, 4.007, 5.986], [9.619, 5.18, 13.215], [6.914, 2.152, 12.364], [4.776, 5.25, 13.533], [7.535, 7.625, 10.574], [7.172, 8.71, 6.667], [8.59, 4.661, 12.128], [4.127, 1.356, 11.624], [8.358, 9.813, 6.298], [4.127, 9.036, 6.173], [3.829, 6.07, 6.092], [2.122, 2.226, 5.791], [6.153, 6.144, 13.28], [5.281, 0.628, 10.73], [5.762, 9.239, 6.001], [9.645, 8.767, 9.525], [6.758, 0.746, 15.682], [7.145, 3.971, 17.885], [5.443, 2.73, 17.652], [3.858, 10.325, 21.909], [0.357, 6.443, 23.389], [2.105, 2.488, 23.012], [3.685, 9.211, 18.139], [7.354, 5.081, 21.919], [5.807, 6.825, 19.235], [2.107, 7.74, 23.017], [9.096, 6.491, 21.437], [7.358, 8.888, 23.444], [9.094, 1.24, 21.426], [0.356, 8.886, 23.439], [3.235, 8.434, 16.27], [0.356, 5.077, 21.914], [7.254, 10.603, 19.745], [2.236, 10.791, 17.76], [7.395, 2.602, 19.28], [5.609, 9.21, 21.628], [5.609, 5.341, 17.683], [2.105, 6.49, 21.433], [10.002, 7.35, 17.53], [1.372, 6.972, 16.35], [7.354, 3.636, 23.441], [7.356, 10.326, 21.909], [9.103, 3.964, 21.625], [9.13, 6.426, 19.109], [9.105, 9.21, 21.625], [0.355, 10.326, 21.91], [7.351, 1.194, 23.383], [0.485, 5.609, 19.676], [8.57, 1.429, 15.694], [0.28, 10.62, 19.761], [9.102, 2.49, 23.011], [5.604, 3.964, 21.627], [2.017, 1.505, 19.272], [5.608, 6.492, 21.435], [5.125, 10.658, 17.681], [3.824, 10.554, 19.83], [0.314, 3.738, 17.382], [2.188, 3.087, 17.724], [3.858, 1.191, 23.382], [2.108, 3.961, 21.622], [0.356, 3.634, 23.434], [9.019, 1.348, 19.418], [5.603, 1.241, 21.423], [3.857, 8.885, 23.439], [7.315, 5.298, 19.687], [2.106, 9.211, 21.625], [7.592, 7.754, 19.054], [5.608, 7.74, 23.022], [3.448, 0.539, 14.61], [3.9, 4.02, 18.12], [5.604, 2.486, 23.012], [0.61, 5.178, 16.025], [3.828, 2.573, 19.561], [0.348, 1.193, 23.382], [5.527, 1.33, 19.311], [10.476, 2.343, 16.112], [2.331, 6.59, 19.387], [9.025, 4.852, 17.794], [2.783, 5.798, 17.463], [0.1, 2.617, 19.123], [7.353, 6.444, 23.399], [9.105, 7.741, 23.021], [3.853, 3.633, 23.441], [3.856, 5.077, 21.916], [2.103, 1.238, 21.429], [2.346, 6.975, 14.496], [3.856, 6.443, 23.391], [3.875, 5.219, 19.764], [4.863, 1.342, 15.899], [8.819, 9.597, 15.711], [0.8, 6.714, 12.968], [2.746, 9.108, 14.385], [5.412, 8.017, 17.621], [7.854, 3.309, 16.1], [4.678, 6.654, 15.961], [3.961, 7.808, 19.642], [8.879, 5.651, 15.383], [8.904, 0.707, 17.566], [0.216, 9.687, 17.627], [7.181, 9.462, 17.428], [6.74, 6.449, 14.726], [1.775, 8.117, 18.255], [1.377, 1.507, 14.613], [5.736, 2.837, 13.231], [10.221, 7.44, 14.804]]}, "run_times": ["melt and quench of 2 cells with the learned potential PET-MAD, 64 runs (161 atoms): 2,178 to 7,550 s each on 4 vCPUs (AMD EPYC, Intel Xeon).", "r²SCAN relaxation, 127 runs (161 atoms): 115 to 838 s each on 16 vCPUs (AMD EPYC, Intel Xeon).", "HSE06 single point, 4 runs (161 atoms): 594 to 730 s each on 16 vCPUs (AMD EPYC)."]}